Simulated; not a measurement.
{"formula": "Zn(BF4)2", "space_group": "C2/c", "property": "band gap", "method": {"name": "HSE06, without phonons or spin–orbit coupling, but for the values that name the coupling", "program": "dft"}, "caution": "The crystal's structure or ground state is in some doubt; see the notes after the results.", "values": {"band_gap_eV": 8.88, "gap_type": "direct", "valence_top_at": "Γ", "conduction_bottom_at": "Γ", "least_direct_gap_eV": 8.88, "band_gap_with_spin_orbit_eV": 8.87}, "structure": {"cell": {"a": 12.189, "b": 6.234, "c": 8.811, "beta": 131.39}, "sites": [["Zn", "4e", 0, -0.0259, 0.25], ["B", "8f", 0.0929, 0.258, 0.537], ["F", "8f", 0.0534, 0.2255, 0.1468], ["F", "8f", 0.096, 0.2344, 0.7019], ["F", "8f", 0.1675, 0.0789, 0.5389], ["F", "8f", 0.1484, 0.4477, 0.5459]], "relaxed_in": "r²SCAN+rVV10", "starting_structure": "a calculated one from the Alexandria database"}, "ground_state": {"method": "r²SCAN+rVV10", "program": "dft", "energy_above_hull_meV_per_atom": 40, "band_gap_eV": 7.12, "magnetic_order": "none"}, "notes_on_the_results": {"notes": ["The gap with spin–orbit coupling is HSE06's, less the 0.01 eV that the coupling takes from the gap in r²SCAN on this structure.", "The remaining notes are on the crystal's structure and ground state.", "The crystal lies 40 meV per atom above another structure of this formula, one from our own calculations in space group P-3."], "on_the_method": {"known_error": "In our tests on 19 halides to which it gave over 6 eV, HSE06 was 2 eV narrower than the measured gap on average."}}, "run_times": {"this_property": ["HSE06 single point with band energies (22 atoms, 3×3×3 k-mesh, bands at 5 k-points): 21 s on 16 vCPUs (Intel Xeon).", "r²SCAN single point (22 atoms, 45 k-points): 12 s on 4 vCPUs (AMD EPYC).", "r²SCAN single point (22 atoms, 144 k-points): 10 s on 16 vCPUs (AMD EPYC).", "r²SCAN single point with band energies (22 atoms, 45 k-points, bands at 106 k-points): 10 s on 16 vCPUs (Intel Xeon).", "r²SCAN single point with band energies (22 atoms, 45 k-points, bands at 5 k-points): 10 s on 4 vCPUs (AMD EPYC).", "r²SCAN+SOC single point with band energies (22 atoms, 45 k-points, with a search for the band edges over many further k-points): 22 s on 16 vCPUs (AMD EPYC).", "Together these used 18 vCPU-minutes.", "Of these, the runs added for a study of the band edges with spin–orbit coupling (methods run: r²SCAN, r²SCAN+SOC) used 13 vCPU-minutes.", "A calculation may also rest on runs that weren't added for it."]}}